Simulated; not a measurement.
{"formula": "CeTe4Br6", "space_group": "C2/m", "property": "Bader charges", "method": {"name": "r²SCAN+rVV10, with Bader's analysis of the density", "program": "our DFT code", "known_error": "In our tests on over 100 crystals, our DFT code's and VASP's mean charges of an element differed by 0.01 e in the median, and by about 0.3 e at most, in perchlorates, where our DFT code's match a calculation with all the electrons."}, "notes": ["Sites are numbered by element in the order of the structure's list, and are given only where an element's atoms differ by 0.05 e or more.", "A Bader charge is not an oxidation state: in a salt it's usually smaller, and in an alloy it also counts how the atoms share the space.", "Our own script averages the atoms' charges, and gives any maximum of the density on a bond between two like atoms of a non-metal or metalloid to those atoms.", "The values leave out spin–orbit coupling.", "The remaining notes are on the crystal's structure and ground state.", "r²SCAN leaves the 4f electron of trivalent Ce at the Fermi level, which can make an insulator a metal. A partly filled 4f shell has several states in r²SCAN, and a calculation can end in one that is up to 0.1 eV per atom above the lowest."], "caution": "The crystal's structure or ground state is in some doubt; see the notes after the results.", "structure": {"cell": {"a": 11.818, "b": 10.281, "c": 7.03, "beta": 108.33}, "sites": [["Ce", "2a", 0, 0, 0], ["Te", "4h", 0, 0.3121, 0.5], ["Te", "4i", 0.4213, 0, 0.6972], ["Br", "4i", 0.1285, 0, 0.7347], ["Br", "8j", 0.1549, 0.1927, 0.217]], "relaxed_in": "r²SCAN+rVV10", "starting_structure": "a calculated one from the Alexandria database"}, "values": {"mean_charges_e": {"Ce": 2.04, "Te": 0.33, "Br": -0.56}, "charges_of_unlike_sites_e": {"Te1": 0.39, "Te2": 0.28}, "mean_basin_volumes_Å3": {"Ce": 18.7, "Te": 36.5, "Br": 38.9}}, "ground_state": {"method": "r²SCAN+rVV10", "program": "our DFT code", "energy_above_hull_meV_per_atom": 68, "magnetic_order": "none"}, "notes_on_the_results": {"notes": ["The remaining notes are on the crystal's structure and ground state.", "The crystal's relaxation began in space group P-1 with 11 atoms in the primitive cell, and ended within 0.03 Å of the higher symmetry of space group C2/m.", "In our tests on crystals of molecules, so narrow a gap in r²SCAN+rVV10 was typically 25 to 40% narrower than HSE06's, which may itself be too narrow.", "Its Ce comes out tetravalent, with no moment, which is doubtful in a compound without N, O, F or Cl: in our tests Ce was trivalent in all 30 such compounds that had a gap and a measured structure, though most of their formulas ask for that. So the real crystal, if it exists, may have moments on Ce, and then a narrower gap or none, whatever the method's usual error."]}, "run_times": {"this_property": ["Our DFT code, r²SCAN+rVV10 single point with Bader charges (11 atoms, 96 k-points): 30 s on 16 vCPUs (Intel Xeon)."]}}